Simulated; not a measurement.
{"material": "amorphous Al₆₀Ti₄₀ oxide", "nominal_atomic_percent": {"Al": 22.22, "O": 62.96, "Ti": 14.81}, "how_its_cells_were_made": "The learned potential PET-MAD-S 1.6 cooled 6 melts of about 99 atoms (starting temperature 3000 to 3500 K) at 65 to 77 K/ps, with its pressure corrected to DFT's, to 45% of their starting temperature, and then to 300 K in a few ps. VASP, in r²SCAN+rVV10 without spin, then relaxed each glass's atoms and volume at 0 K. Springs kept the hot anions from pairing. So fast a quench leaves more disorder than a real glass has, and the composition may really crystallise or unmix.", "cell": "Number 4 of 6. One cell's values scatter about the glass's.", "atoms_in_the_cell": {"Al": 22, "O": 63, "Ti": 15}, "structure": {"method": "A learned potential's quench, last relaxed in r²SCAN+rVV10 by our DFT code.", "cubic_cell_side_angstrom": 10.367, "positions_angstrom": {"Al": [[7.12, 9.75, 8.53], [6.55, 4.36, 10.08], [8.52, 4.12, 4.05], [0.91, 5.52, 5.32], [9.28, 7.6, 7.05], [1.61, 8.82, 6.11], [9.16, 1.83, 6.11], [2.53, 6.89, 8.02], [2.61, 9.55, 3.17], [9.98, 9.8, 3.93], [2.86, 0.69, 7.99], [4.8, 2.84, 7.95], [1.07, 2.86, 7.82], [7.32, 6.45, 1.95], [5.36, 0.92, 3.53], [9.94, 3.84, 10.32], [4.59, 8.75, 6.89], [4.08, 1.11, 10.34], [2.95, 2.24, 2.66], [8.59, 7.16, 4.45], [6.43, 2.91, 5.79], [7.97, 2.5, 8.8]], "O": [[8.59, 8.71, 8.47], [10.34, 9.86, 9.98], [2.03, 2.43, 4.37], [2.69, 5.12, 4.74], [5.81, 9.56, 3.28], [3.56, 7.79, 0.31], [6.22, 6.01, 9.51], [6.85, 2.54, 0.02], [4.58, 1.2, 8.64], [0.74, 7.59, 0.85], [3.06, 9.7, 6.81], [9.78, 6.6, 8.52], [1.38, 9.42, 4.45], [4.74, 3.46, 6.22], [6.19, 8.95, 9.77], [6.21, 2.16, 2.56], [6.04, 9.62, 7.19], [4.93, 8.08, 5.34], [0.03, 9.06, 6.84], [4.23, 7.54, 8.1], [8.37, 0.36, 6.65], [8.38, 4.15, 9.48], [4.12, 3.24, 3.55], [4.73, 3.87, 9.43], [10.32, 4.99, 1.18], [8.23, 10.13, 4.15], [8.78, 2.85, 2.82], [1.9, 7.07, 6.36], [9.53, 2.13, 0.39], [8.11, 0.73, 9.02], [1.55, 8.12, 8.83], [10.01, 0.53, 2.51], [4.76, 5.84, 3.32], [2.93, 5.09, 1.44], [1.11, 6.29, 3.47], [1.06, 0.92, 7.84], [9.59, 2.4, 7.75], [4.94, 0.14, 1.08], [5.91, 7.52, 1.43], [1.29, 2.31, 1.99], [7.0, 7.22, 3.6], [6.04, 1.22, 5.14], [3.52, 2.47, 0.92], [9.7, 6.39, 5.7], [8.59, 7.14, 0.87], [8.68, 5.7, 3.17], [6.64, 4.26, 4.35], [6.62, 2.79, 7.63], [10.32, 4.06, 4.38], [6.59, 4.83, 1.49], [1.33, 4.15, 6.56], [1.82, 9.91, 1.65], [7.96, 8.11, 5.88], [1.17, 3.43, 9.53], [2.67, 0.15, 9.73], [3.6, 0.66, 3.31], [9.64, 8.12, 3.39], [3.34, 7.94, 3.07], [10.22, 1.17, 4.91], [2.88, 2.48, 7.47], [7.74, 0.07, 1.34], [8.19, 3.07, 5.51], [2.69, 5.49, 9.01]], "Ti": [[9.81, 0.06, 8.21], [2.91, 6.05, 3.01], [5.24, 7.72, 3.66], [6.27, 9.41, 1.35], [9.72, 7.75, 9.84], [7.2, 9.87, 5.5], [0.46, 0.81, 1.0], [7.77, 1.88, 1.48], [0.22, 2.42, 3.57], [10.21, 6.52, 2.11], [5.2, 7.38, 9.82], [2.12, 8.77, 0.06], [2.95, 4.2, 10.19], [5.58, 4.1, 2.96], [2.93, 3.5, 5.56]]}}, "density": {"method": "The volume that VASP's r²SCAN+rVV10 gave after the learned potential's quench.", "known_error": "It was 4% from the measured density (root mean square) in 45 oxide glasses and dense films.", "g_per_cm3": 3.46}, "thermal_conductivity": {"method": "Calculated by the harmonic theory of Allen and Feldman, in r²SCAN+rVV10 without spin, by our plane-wave PAW DFT code. That relaxed the cell's atoms again at its volume, to 0.003 eV/Å, and found its force constants by perturbation theory, at 500 eV and Γ. They were interpolated to 4×4×4 wavevectors, with the long-ranged forces of the Born charges. A mode's diffusivity sums its couplings to the others by the heat flux, and we gave that sum's delta function a Gaussian's standard deviation of 1.4 meV, which is four spacings of the lower half of the modes. The modes have Bose–Einstein statistics, and the structure is frozen at every temperature. Anharmonicity, the long free paths of sound waves, any electrons' heat and a film's interfaces are left out.", "known_error": "It usually reads low, and it failed its check on films. For about 55 bulk oxide glasses at room temperature, it gave a median 0.8 of the measured value, and 0.65 to 1.1 for eight in ten. About a quarter of those were measured as diffusivities, which we multiplied by our own heat capacities. For 19 oxide and nitride films the median was 0.8 too, but that range was 0.5 to 1.6, and it predicted the changes between one laboratory's films no better than assuming none. In–Zn and In–Ga–Zn oxides read 0.45 to 0.75, and no oxide of Hf or Zr could be checked. Other temperatures are nearly unchecked, and the cold values can be much lower still, as Si₃N₄'s was at 100 K.", "at_300_k_w_per_m_k": 1.37, "along_x_y_and_z_at_300_k_w_per_m_k": [1.45, 1.22, 1.43], "by_temperature_w_per_m_k": {"100 K": 0.545, "150 K": 0.848, "200 K": 1.08, "250 K": 1.24, "300 K": 1.37, "400 K": 1.52, "500 K": 1.61, "600 K": 1.66}}, "dielectric_response": {"method": "Perturbation theory in r²SCAN+rVV10 by our DFT code, on a shifted 2×2×2 mesh, with the ions' part from the harmonic modes at Γ. One soft mode can dominate that part in a cell.", "known_error": "These weren't themselves checked against measurements. In 356 oxide cells both constants were a median 2% above those of a method in VASP, whose static constant erred by about 25% against measured oxides. That one was 1.6 to 1.8 times too high for five of nine films with much La or Zr, and only 0.4 to 0.6 of the four highest measured constants, those of Nb₂O₅, SrTa₂O₆, LaLuO₃ and a bismuth borate.", "electronic_dielectric_constant": 3.82, "static_dielectric_constant": 14.3, "mean_born_charges_e": {"Al": 3.06, "O": -2.13, "Ti": 4.48}}, "run_times": ["r²SCAN+rVV10 relaxation, perturbation theory with a field and Allen–Feldman sums in our DFT code (100 atoms): 370 s on 16 vCPUs (AMD EPYC)."]}